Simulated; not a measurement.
{"material": "amorphous SiO₂/largely crystalline HfO₂ with an oxide layer of V, at 3.6×10¹⁴ cations/cm²", "family": "thinner and thicker dipole layers between amorphous silica and largely crystalline hafnia", "design": {"dopant": "V", "codopant": null, "share": 50, "cations": 4}, "added_cations_1e14_per_cm2": {"V": 3.63}, "method": "Learned potentials made this structure. NEP89 quenched the two films, and PET-MAD relaxed them, and then, with every mass set to 25 u, melted the middle of the stack at 5000 K, held it at 3200 K for 4.5 ps, cooled it to 1400 K in 9 ps and then to 100 K, and relaxed it. r²SCAN at 500 eV (PAW, Γ point, dipole correction) then relaxed it for up to 12 steps, towards 0.12 eV/Å. Atoms tagged 0 stayed where the potentials put them, and those tagged 2 moved as one body. The undoped stacks' and crystalline oxides' values were calculated beforehand in the DFT code, with the same PAW files. A threshold shift is the vacuum step of a blank, which is the same stack with a layer of HfO₂, less this stack's. The blank's layer has as many cations as this one. What HSE06 adds to the blank is taken from a blank with eight. No cell was tested for whether bonds still join the silica to the hafnia.", "check_against_measurements": "At this dose the method failed its check. With La, Al and Y, mean shifts from the blank were 0.165 V off, where predicting no shift gives 0.166, though the three came out in the measured order. From the stack with no layer, which wasn't the check's zero, they were 0.05 V off. The measured values were interpolated or scaled from other doses, and the other elements and quantities are unchecked at this one. No measured shift was compared for V.", "limits": "There is no silicon channel, gate metal or fixed charge, and the layer was put at the interface by hand. The potentials have no explicit long-range electrostatics. PET-MAD's energies favour large dipoles more than r²SCAN's do, so it probably exaggerates differences between layers. The slab's free faces can set its gap. The melt's height is fixed by an assumed volume for each oxide, which the added thickness mostly repeats.", "note": "This is one small glass. Its step scatters from glass to glass by 0.6 to 1.2 V, depending on the layer, so only the mean of many is a prediction. A state's shares are as the DFT code divides it among the atoms, and another division would give other shares.", "zero_of_the_shifts": "The blank only adds HfO₂ to HfO₂, which should shift nothing, yet its vacuum step lies 0.21 ± 0.05 V from that of the stack with no layer, for an unknown cause. So the zero of these shifts is unsure by about that much, and those from the blank were mostly more negative than the measured ones. This layer's mean shift is negative from the blank and positive from the stack with no layer, so the calculation doesn't show which way it moves a threshold.", "threshold_shift_of_all_cells_V": {"mean": -0.183, "standard_error": 0.064, "cells": 127, "mean_from_the_stack_with_no_layer": 0.032}, "r2SCAN": {"vacuum_step_hafnia_less_silica_eV": -1.369, "slab_gap_eV": 1.736, "highest_filled_state_shares": {"Si": 0.0, "O": 0.94, "Hf": 0.06, "V": 0.01}, "lowest_empty_state_shares": {"Si": 0.0, "O": 0.24, "Hf": 0.03, "V": 0.73}, "threshold_shift_V": -0.074, "largest_force_left_eV_per_angstrom": 0.061, "dopants": {"V": {"effective_coordination_number": 4.21, "oxygen_bond_angstrom": 1.743, "share_of_its_oxygens_on_Si": 0.17, "share_of_its_oxygens_on_Hf": 0.83}}, "Si_O_Si_bridges": 46, "oxygens_on_one_Si": 4, "O_O_bonds": 0}, "structure_from_the_learned_potentials": {"cell_angstrom": [10.5, 10.5, 28.0], "elements": "Si O O O O O O Si O Si O O Si O Si Si O O O O O O O Si O Si Si Si O Si O O Si O Si O O O Si Si O O O O O O Si Si O O O O O O Si Si O O O O O Si Si O O O O Si O Si O Si Hf O O Hf O O Hf Hf Hf O O Hf O O Hf O O O O O O Hf Hf O O Hf O O O O O O O O Hf O O Hf O O Hf Hf O O Hf O O O O O O Hf O Hf O O O Hf O O O Hf Hf Hf Hf O O O O O Hf Hf O O O O O V O V O V O O O V", "tags": "11101010101011101001100101010110001111101001011000011100110100110100000121111222111222112121221211121112111222122122121122212111121221212121222211111111111111", "positions_angstrom": [[6.491, 4.204, 12.361], [2.422, 10.209, 11.204], [10.2, 6.92, 16.276], [4.388, 4.452, 5.987], [2.1, 7.849, 12.266], [7.135, 4.186, 5.92], [9.887, 4.105, 18.568], [8.097, 5.47, 6.296], [5.477, 7.419, 15.728], [2.338, 1.19, 5.731], [6.303, 1.384, 9.74], [5.652, 2.505, 7.364], [5.45, 7.324, 9.55], [6.876, 6.544, 9.799], [9.083, 4.915, 11.271], [0.326, 8.301, 8.356], [8.009, 8.538, 11.405], [5.387, 7.601, 7.965], [7.51, 8.94, 6.898], [6.533, 0.017, 12.017], [3.504, 5.866, 12.775], [2.685, 3.723, 7.699], [7.8, 0.941, 7.489], [1.316, 3.478, 10.851], [9.202, 10.196, 5.343], [5.996, 1.379, 11.352], [0.176, 9.542, 5.674], [2.41, 6.827, 13.515], [9.549, 5.746, 5.595], [2.982, 1.211, 11.066], [9.595, 6.433, 11.059], [5.148, 8.707, 5.703], [6.307, 1.23, 8.136], [0.181, 9.492, 7.288], [1.559, 8.849, 11.105], [5.288, 4.602, 11.323], [9.432, 8.241, 9.185], [4.153, 6.538, 10.135], [7.352, 5.212, 9.006], [5.132, 10.328, 5.959], [7.977, 4.885, 12.458], [1.743, 5.409, 5.759], [5.978, 4.854, 8.201], [2.538, 4.565, 10.754], [0.517, 6.892, 7.566], [3.266, 1.644, 9.506], [3.851, 5.394, 11.262], [0.481, 6.482, 5.992], [0.49, 7.967, 5.206], [2.345, 2.781, 5.274], [3.814, 0.568, 5.414], [5.56, 8.693, 10.412], [1.524, 8.429, 9.496], [10.428, 4.035, 11.47], [2.765, 4.144, 6.129], [6.256, 7.944, 6.634], [8.143, 4.29, 10.073], [6.065, 7.963, 12.934], [8.501, 5.274, 7.871], [4.424, 1.42, 11.734], [6.557, 0.323, 5.296], [7.849, 10.387, 6.227], [6.506, 8.94, 11.706], [10.485, 8.969, 11.471], [1.267, 0.123, 5.102], [1.014, 2.861, 9.365], [5.297, 0.058, 7.585], [2.272, 2.344, 8.445], [1.971, 1.234, 7.315], [5.749, 4.013, 6.81], [7.004, 6.656, 6.016], [9.357, 8.02, 10.79], [10.019, 2.201, 22.463], [8.032, 7.697, 15.254], [7.066, 1.699, 17.158], [0.651, 5.742, 18.811], [1.752, 0.426, 19.185], [3.622, 3.95, 22.89], [2.179, 7.449, 21.368], [4.77, 5.698, 22.456], [3.243, 3.884, 17.487], [7.209, 7.577, 19.192], [4.743, 9.549, 17.056], [10.018, 5.7, 22.472], [6.019, 5.699, 20.871], [6.061, 0.448, 22.837], [0.485, 2.278, 18.754], [1.907, 3.999, 19.218], [8.87, 7.452, 22.898], [6.487, 9.84, 14.753], [8.873, 0.457, 22.898], [4.591, 0.468, 19.084], [8.871, 3.949, 22.893], [4.768, 9.196, 22.462], [0.725, 9.076, 18.759], [0.769, 9.194, 20.886], [1.491, 5.186, 16.916], [8.227, 3.756, 17.307], [6.246, 4.138, 16.524], [0.812, 3.952, 22.836], [4.774, 7.569, 18.679], [3.678, 3.953, 15.412], [7.242, 3.753, 19.124], [3.297, 9.197, 21.074], [9.911, 7.377, 18.787], [9.726, 0.509, 19.279], [3.698, 7.716, 16.761], [8.549, 2.202, 21.074], [0.813, 0.451, 22.836], [7.435, 7.451, 21.364], [9.461, 1.917, 17.32], [3.621, 7.449, 22.888], [10.02, 9.2, 22.473], [5.805, 5.757, 18.609], [8.548, 9.203, 21.087], [3.293, 5.699, 21.073], [5.459, 0.694, 15.764], [0.776, 2.2, 20.88], [4.699, 3.976, 18.962], [7.226, 0.505, 19.295], [0.767, 5.704, 20.884], [3.3, 2.198, 21.079], [6.062, 3.956, 22.836], [5.793, 2.175, 18.801], [3.622, 0.447, 22.892], [5.855, 9.275, 18.801], [1.883, 2.212, 17.34], [4.474, 2.144, 17.224], [4.069, 5.764, 17.33], [7.436, 0.452, 21.37], [1.884, 7.365, 19.229], [8.547, 5.702, 21.083], [6.061, 7.445, 22.832], [8.439, 7.69, 17.389], [7.432, 3.952, 21.364], [3.108, 0.477, 17.515], [4.768, 2.199, 22.469], [5.898, 4.741, 13.786], [6.022, 2.205, 20.886], [2.173, 9.105, 17.326], [0.812, 7.451, 22.846], [6.022, 9.195, 20.879], [2.184, 3.948, 21.364], [2.185, 0.448, 21.365], [6.732, 2.628, 12.067], [1.085, 5.907, 14.01], [7.361, 9.484, 17.403], [9.729, 9.553, 17.342], [2.907, 7.47, 14.908], [6.543, 8.146, 14.651], [3.561, 0.546, 15.519], [0.336, 5.562, 15.596], [1.895, 2.23, 11.723], [8.633, 0.411, 17.95], [5.744, 2.261, 14.575], [7.671, 5.8, 17.504], [9.585, 4.418, 15.724], [5.324, 3.806, 15.12]]}, "structure_after_r2SCAN": {"cell_angstrom": [10.5, 10.5, 28.0], "elements": "Si O O O O O O Si O Si O O Si O Si Si O O O O O O O Si O Si Si Si O Si O O Si O Si O O O Si Si O O O O O O Si Si O O O O O O Si Si O O O O O Si Si O O O O Si O Si O Si Hf O O Hf O O Hf Hf Hf O O Hf O O Hf O O O O O O Hf Hf O O Hf O O O O O O O O Hf O O Hf O O Hf Hf O O Hf O O O O O O Hf O Hf O O O Hf O O O Hf Hf Hf Hf O O O O O Hf Hf O O O O O V O V O V O O O V", "tags": "11101010101011101001100101010110001111101001011000011100110100110100000121111222111222112121221211121112111222122122121122212111121221212121222211111111111111", "positions_angstrom": [[6.497, 4.195, 12.313], [2.429, 10.199, 11.193], [10.141, 6.903, 16.151], [4.388, 4.452, 5.987], [2.118, 7.813, 12.222], [7.135, 4.186, 5.92], [9.828, 4.09, 18.486], [8.097, 5.47, 6.296], [5.428, 7.417, 15.693], [2.338, 1.19, 5.731], [6.315, 1.382, 9.734], [5.652, 2.505, 7.364], [5.456, 7.318, 9.544], [6.877, 6.532, 9.803], [9.094, 4.898, 11.249], [0.326, 8.301, 8.356], [8.023, 8.5, 11.419], [5.387, 7.601, 7.965], [7.51, 8.94, 6.898], [6.567, 0.006, 11.993], [3.49, 5.811, 12.747], [2.685, 3.723, 7.699], [7.8, 0.941, 7.489], [1.319, 3.456, 10.84], [9.202, 10.196, 5.343], [6.012, 1.366, 11.339], [0.176, 9.542, 5.674], [2.383, 6.775, 13.46], [9.549, 5.746, 5.595], [2.995, 1.199, 11.055], [9.613, 6.412, 11.034], [5.148, 8.707, 5.703], [6.307, 1.23, 8.136], [0.181, 9.492, 7.288], [1.57, 8.839, 11.091], [5.286, 4.568, 11.276], [9.438, 8.245, 9.189], [4.161, 6.536, 10.133], [7.354, 5.205, 9.003], [5.132, 10.328, 5.959], [7.98, 4.878, 12.43], [1.743, 5.409, 5.759], [5.978, 4.854, 8.201], [2.543, 4.539, 10.712], [0.517, 6.892, 7.566], [3.274, 1.647, 9.501], [3.85, 5.367, 11.228], [0.481, 6.482, 5.992], [0.49, 7.967, 5.206], [2.345, 2.781, 5.274], [3.814, 0.568, 5.414], [5.585, 8.704, 10.375], [1.528, 8.432, 9.482], [10.432, 4.012, 11.458], [2.765, 4.144, 6.129], [6.256, 7.944, 6.634], [8.146, 4.272, 10.057], [6.025, 7.948, 12.879], [8.501, 5.274, 7.871], [4.442, 1.386, 11.722], [6.557, 0.323, 5.296], [7.849, 10.387, 6.227], [6.52, 8.932, 11.675], [10.5, 8.943, 11.476], [1.267, 0.123, 5.102], [1.005, 2.833, 9.361], [5.297, 0.058, 7.585], [2.272, 2.344, 8.445], [1.971, 1.234, 7.315], [5.749, 4.013, 6.81], [7.004, 6.656, 6.016], [9.373, 8.002, 10.789], [9.959, 2.173, 22.383], [7.988, 7.685, 15.166], [6.986, 1.621, 17.085], [0.599, 5.712, 18.739], [1.681, 0.398, 19.102], [3.561, 3.922, 22.809], [2.119, 7.421, 21.288], [4.71, 5.67, 22.376], [3.185, 3.864, 17.408], [7.142, 7.542, 19.104], [4.671, 9.546, 16.987], [9.957, 5.672, 22.391], [5.959, 5.671, 20.791], [6.001, 0.42, 22.757], [0.415, 2.259, 18.676], [1.849, 3.971, 19.141], [8.809, 7.424, 22.818], [6.408, 9.813, 14.707], [8.813, 0.429, 22.817], [4.527, 0.446, 19.02], [8.81, 3.921, 22.813], [4.708, 9.168, 22.381], [0.649, 9.048, 18.677], [0.709, 9.166, 20.806], [1.432, 5.18, 16.844], [8.171, 3.737, 17.221], [6.207, 4.045, 16.41], [0.752, 3.924, 22.756], [4.702, 7.553, 18.613], [3.616, 3.967, 15.34], [7.183, 3.726, 19.033], [3.237, 9.169, 20.994], [9.852, 7.334, 18.672], [9.661, 0.472, 19.208], [3.638, 7.692, 16.703], [8.488, 2.174, 20.994], [0.753, 0.422, 22.756], [7.374, 7.423, 21.284], [9.38, 1.898, 17.267], [3.561, 7.42, 22.808], [9.96, 9.172, 22.393], [5.744, 5.738, 18.546], [8.487, 9.175, 21.007], [3.233, 5.671, 20.992], [5.35, 0.692, 15.67], [0.716, 2.171, 20.8], [4.64, 3.942, 18.883], [7.173, 0.47, 19.219], [0.707, 5.675, 20.804], [3.24, 2.17, 20.999], [6.002, 3.927, 22.756], [5.726, 2.144, 18.722], [3.562, 0.419, 22.812], [5.788, 9.25, 18.72], [1.81, 2.194, 17.273], [4.398, 2.108, 17.146], [4.035, 5.735, 17.263], [7.375, 0.424, 21.289], [1.822, 7.337, 19.151], [8.486, 5.674, 21.003], [6.001, 7.417, 22.752], [8.376, 7.658, 17.291], [7.372, 3.924, 21.284], [3.025, 0.448, 17.44], [4.708, 2.171, 22.388], [5.89, 4.745, 13.729], [5.962, 2.177, 20.806], [2.101, 9.074, 17.256], [0.751, 7.423, 22.766], [5.962, 9.167, 20.799], [2.123, 3.92, 21.283], [2.124, 0.42, 21.285], [6.749, 2.62, 12.042], [1.049, 5.858, 13.917], [7.306, 9.448, 17.335], [9.669, 9.532, 17.27], [2.854, 7.412, 14.861], [6.485, 8.129, 14.595], [3.461, 0.512, 15.438], [0.287, 5.539, 15.505], [1.914, 2.219, 11.717], [8.552, 0.381, 17.879], [5.608, 2.233, 14.44], [7.587, 5.772, 17.411], [9.544, 4.394, 15.653], [5.254, 3.784, 15.016]]}, "run_times": ["melt and quench of 2 cells with the learned potential PET-MAD, 64 runs (158 atoms): 4,164 to 5,514 s each on 4 vCPUs (AMD EPYC).", "r²SCAN relaxation, 128 runs (158 atoms): 107 to 878 s each on 16 vCPUs (AMD EPYC, Intel Xeon).", "HSE06 single point, 4 runs (158 atoms): 490 to 1,251 s each on 16 vCPUs (AMD EPYC, Intel Xeon)."]}